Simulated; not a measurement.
{"formula": "Ba3Ag2Zn", "space_group": "P4/mmm", "property": "Bader charges", "method": {"name": "r²SCAN, with Bader's analysis of the density", "program": "our DFT code", "known_error": "In our tests on over 100 crystals, our DFT code's and VASP's mean charges of an element differed by 0.01 e in the median, and by about 0.3 e at most, in perchlorates, where our DFT code's match a calculation with all the electrons."}, "notes": ["A Bader charge is not an oxidation state: in a salt it's usually smaller, and in an alloy it also counts how the atoms share the space.", "Our own script averages the atoms' charges, and gives any maximum of the density on a bond between two like atoms of a non-metal or metalloid to those atoms.", "Electrons between the atoms, as in an electride, count as an atom's unless the density has a maximum there."], "values": {"mean_charges_e": {"Ba": 1.11, "Ag": -1.11, "Zn": -1.1}, "mean_basin_volumes_Å3": {"Ba": 30.7, "Ag": 38.1, "Zn": 36.4}}, "structure": {"cell": {"a": 4.062, "c": 12.399}, "sites": [["Ba", "1a", 0, 0, 0], ["Ba", "2g", 0, 0, 0.3363], ["Ag", "2h", 0.5, 0.5, 0.1666], ["Zn", "1d", 0.5, 0.5, 0.5]], "relaxed_in": "r²SCAN", "starting_structure": "a guess, made by putting other elements into a structure that a learned potential had relaxed, and scaling its cell"}, "ground_state": {"method": "r²SCAN", "program": "our DFT code", "energy_above_hull_meV_per_atom": 41, "magnetic_order": "none"}, "notes_on_the_results": {"notes": ["The remaining notes are on the crystal's structure and ground state.", "Another structure of this formula, one from Alexandria in space group Pnma, lies 14 meV per atom below the crystal."]}, "run_times": {"this_property": ["Our DFT code, r²SCAN single point with Bader charges (6 atoms, 432 k-points): 30 s on 4 vCPUs (Intel Xeon)."]}}